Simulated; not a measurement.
{"formula": "Pd3Cu2Ag3", "space_group": "Immm", "property": "Bader charges", "method": {"name": "r²SCAN, with Bader's analysis of the density", "program": "our DFT code", "known_error": "In our tests on over 100 crystals, our DFT code's and VASP's mean charges of an element differed by 0.01 e in the median, and by about 0.3 e at most, in perchlorates, where our DFT code's match a calculation with all the electrons."}, "notes": ["Sites are numbered by element in the order of the structure's list, and are given only where an element's atoms differ by 0.05 e or more.", "A Bader charge is not an oxidation state: in a salt it's usually smaller, and in an alloy it also counts how the atoms share the space.", "Our own script averages the atoms' charges, and gives any maximum of the density on a bond between two like atoms of a non-metal or metalloid to those atoms.", "Electrons between the atoms, as in an electride, count as an atom's unless the density has a maximum there."], "structure": {"cell": {"a": 3.942, "b": 4.026, "c": 14.999}, "sites": [["Pd", "2a", 0, 0, 0], ["Pd", "4j", 0.5, 0, 0.3628], ["Cu", "4i", 0, 0, 0.2503], ["Ag", "2c", 0.5, 0.5, 0], ["Ag", "4j", 0.5, 0, 0.1337]], "relaxed_in": "r²SCAN", "starting_structure": "a calculated one from the Alexandria database"}, "values": {"mean_charges_e": {"Pd": -0.21, "Cu": 0.21, "Ag": 0.07}, "charges_of_unlike_sites_e": {"Pd1": -0.15, "Pd2": -0.24, "Ag1": 0.11, "Ag2": 0.04}, "mean_basin_volumes_Å3": {"Pd": 16.4, "Cu": 11.5, "Ag": 15.6}}, "ground_state": {"method": "r²SCAN", "program": "our DFT code", "energy_above_hull_meV_per_atom": 36, "magnetic_order": "none"}, "run_times": {"this_property": ["Our DFT code, r²SCAN single point with Bader charges (8 atoms, 800 k-points): 40 s on 4 vCPUs (AMD EPYC)."]}}